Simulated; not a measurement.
{"formula": "CuRuTeO6", "space_group": "C2/c", "property": "band gap", "method": {"name": "HSE06, without phonons or spin–orbit coupling", "program": "dft", "known_error": "In our tests on 44 magnetic insulators of 3d metals, HSE06 missed the measured gap, mostly an edge of absorption, by 0.7 eV on average, and was usually too wide."}, "notes": ["The least direct gap is taken within one spin.", "HSE06's band edges were sought on its k-mesh, at points where the ground state's bands lie at or near their edges, and where its own levels pointed to a narrower gap. So a place that symmetry doesn't fix is usually taken from those bands, and is only rough.", "HSE06 with spin–orbit coupling isn't set up here for magnets.", "Spin–orbit coupling, which is left out, may change this gap.", "Coordinates of k are in the reciprocal axes of the conventional cell.", "The remaining notes are on the crystal's structure and ground state.", "r²SCAN binds monovalent Cu in oxides too weakly against divalent Cu and the metal, by about 0.1 eV for each Cu atom in our test against measurement. So it makes Cu₂O unstable against CuO and Cu, though the real one is stable.", "Without a U, r²SCAN can turn an insulating oxide or halide with moments into a metal.", "The magnetic orders were compared without spin–orbit coupling, which is strong on Ru, and can change which is lowest.", "r²SCAN can give a metal moments that are too large, or that the real one lacks, and can choose the wrong order."], "caution": "Some of these results are doubtful; see the notes after them.", "structure": {"cell": {"a": 5.215, "b": 8.728, "c": 8.913, "beta": 94.05}, "sites": [["Cu", "4a", 0, 0, 0], ["Ru", "4e", 0, 0.3294, 0.25], ["Te", "4e", 0, 0.6646, 0.25], ["O", "8f", 0.1331, 0.4979, 0.134], ["O", "8f", 0.1629, 0.1793, 0.6317], ["O", "8f", 0.1684, 0.1706, 0.1306]], "relaxed_in": "r²SCAN", "starting_structure": "a calculated one from the Alexandria database"}, "values": {"band_gap_eV": 1.0, "gap_type": "indirect, but nearly direct", "valence_top_at": "near k = (0.2, 0.2, 0)", "conduction_bottom_at": "Γ", "least_direct_gap_eV": 1.03, "least_direct_gap_at": "Γ", "band_gap_with_spin_orbit_eV": null}, "ground_state": {"method": "r²SCAN", "program": "dft", "energy_above_hull_meV_per_atom": 72, "band_gap_eV": 0.0, "band_gap_with_spin_orbit_eV": 0.0, "magnetic_order": "ferromagnetic"}, "notes_on_the_results": {"notes": ["At their nearest, the two edges' k-points lie 0.28 Å⁻¹ apart.", "Both edges belong to the minority spin.", "HSE06 can hold up moments and open a false gap in a compound of a 4d or 5d metal that is really a metal, as many ruthenates and molybdates are.", "The structure was relaxed as a metal's, since r²SCAN leaves it no gap.", "The remaining notes are on the crystal's structure and ground state.", "The crystal's relaxation began in space group P-31c with 18 atoms in the primitive cell, and didn't keep that symmetry."]}, "run_times": {"this_property": ["HSE06 single point with band energies (18 atoms, 75 k-points, bands at 14 k-points, spin-polarised): 2.3 min on 16 vCPUs (AMD EPYC)."]}}